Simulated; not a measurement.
{"formula": "Li2Te", "space_group": "Fm-3m", "property": "relaxed structure and ground state", "method": {"name": "rVV10", "program": "VASP 6.6.1", "in_general": "The crystal is relaxed with density functional theory in VASP, a plane-wave PAW code, using rVV10, a nonlocal van der Waals functional, with spin. DFT starts from a learned potential's guess (PET-MAD or PET-OMat) where that lies near the starting structure, and from the starting structure too where the guess goes far. A few collinear magnetic orders are tried wherever a moment survives, and the relaxation keeps the starting symmetry unless such an order lowers it. All this is at 0 K, for perfectly ordered crystals, without zero-point energy, spin–orbit coupling or a Hubbard U. VASP gives the energies, forces and stresses, and our own optimiser moves the atoms and the cell, with the stress corrected for the finite cutoff.", "caveats": ["Spin–orbit coupling, which is left out, may narrow this gap. In our tests on 257 tellurides, pooled over methods from PBE and r²SCAN to hybrids and G₀W₀, it took 0.2 eV off the gap in the median, and up to 0.6."]}, "structure": {"cell": {"a": 6.536}, "sites": [["Li", "8c", 0.25, 0.25, 0.25], ["Te", "4a", 0, 0, 0]], "relaxed_in": "rVV10", "starting_structure": "a measured one from the Crystallography Open Database", "before_relaxation": {"space_group": "Fm-3m", "cell": {"a": 6.504}, "sites": [["Li", "8c", 0.25, 0.25, 0.25], ["Te", "4a", 0, 0, 0]]}}, "values": {"volume_Å3_per_atom": 23.27, "density_g_per_cm3": 3.37, "formation_energy_eV_per_atom": -1.051, "band_gap_eV": 2.39, "least_direct_gap_eV": 2.98, "magnetic_order": "none"}, "measured": ["Measured at an unlisted temperature: a = 6.504 Å (Zintl et al., Zeitschrift für Elektrochemie und angewandte physikalische Chemie 40, 588, 1934; COD 1010875). Cells that old were often given in kX units, and so may be 0.2% too short. The relaxed volume is 1.5% larger."], "notes_on_the_results": {"notes": ["Relaxed Li₂Te: space group Fm-3m, 3 atoms in the primitive cell, 23.27 Å³ per atom, 3.37 g/cm³", "Neighbours: Li has 4 Te at 2.83 Å [LiTe₄ tetrahedron]. Te has 8 Li at 2.83 Å [TeLi₈ cube]. The shortest Li–Li distance is 3.27 Å.", "Formation energy: −1.051 eV per atom, from bcc Li (space group Im-3m) and trigonal Te (space group P3_121).", "Magnetism: no moments survive from a start with parallel spins.", "Band gap (rVV10): 2.39 eV, indirect, from Γ to X. The least direct gap is 2.98 eV, at Γ. Spin–orbit coupling, which is left out, may narrow this gap. In our tests on 257 tellurides, pooled over methods from PBE and r²SCAN to hybrids and G₀W₀, it took 0.2 eV off the gap in the median, and up to 0.6."]}, "run_times": {"this_calculation": ["VASP, rVV10 single point, 2 runs (3 atoms): 11 s (7×7×7 k-mesh) and 12 s (4×4×4 k-mesh, spin-polarised, light settings) on 16 vCPUs.", "The learned potential PET-OMat, finite-difference Hessian to precondition DFT's relaxation (3 atoms): 11 s on 4 vCPUs (AMD EPYC).", "VASP, rVV10 relaxation (3 atoms, 4×4×4 k-mesh, 3 steps): 28 s on 16 vCPUs (Intel Xeon).", "VASP, rVV10 single point with band energies (3 atoms, 5×5×5 k-mesh, bands at 65 k-points): 19 s on 16 vCPUs (Intel Xeon).", "Together these used 19 vCPU-minutes."]}}